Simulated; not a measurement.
{"series": "Core levels after adsorption of the monoaminosilanes on bare Cu(111)", "what_changes": "the amino group", "about": "These values are gathered from the members' own records, and the series may have further members that aren't given here. A pair of members is compared in the methods that have both. The methods disagree on it if two put it in opposite orders, each by more than any stated margin, and it's otherwise too close to tell if one is within that margin. Signs are counted likewise. A percentage is null where the mean size is within the margin. Agreement between methods doesn't show that they're right.", "quantities": [{"quantity": "Si 2p3/2 binding energy from the Fermi level, in eV", "methods_and_checks": ["Plane-wave PAW DFT in VASP 6.6.1, as the difference of total energies with and without a core hole, corrected on a surface for the hole's periodic images. Each functional takes the same structure, which r²SCAN+rVV10 in our DFT code relaxed, mostly from a learned potential's proposal. Each element's binding energies are tied to one measured line, so the functionals' agreement on their size shows little, and it's their changes between members that test them. The runs have a frozen core, and on our test molecules r²SCAN's 2p shifts of Al, Si, P and S were on average 6 to 7% larger than all-electron PySCF's, by up to 0.6 eV, and some metals' were off by as large a share or more. A small shift whose initial- and final-state parts nearly cancel can be off by a larger one. A member with unlike atoms of an element gives the sort that its note names. Unless the quantity names an element, that atom can be of another element from one member to the next, as the one that binds comes first. Outside metals each face has its own zero, its vacuum level, so a change of binding energy between faces includes that of their potentials, and spectra wouldn't show it as it stands. Members can differ in their site and coverage, and their own records have the known errors."], "members": [{"member": "SiH3(NMe2)", "note": "2p3/2 of Si in SiH3(NMe2), bonded to 3 H and N, and to 2 Cu of the surface; its sort is unchecked against measurements", "r²SCAN": 100.59, "RPBE": 100.59, "PBEsol": 100.58}, {"member": "SiH3(NEt2)", "note": "2p3/2 of Si in SiH3(NEt2), bonded to 3 H and N, and to 2 Cu of the surface; its sort is unchecked against measurements", "r²SCAN": 100.58, "RPBE": 100.59, "PBEsol": 100.57}, {"member": "SiH3(NiPr2)", "note": "2p3/2 of Si in SiH3(NiPr2), bonded to 3 H and N, and to 2 Cu of the surface; its sort is unchecked against measurements", "r²SCAN": 100.46, "RPBE": 100.47, "PBEsol": 100.44}, {"member": "SiH3(NsBu2)", "note": "2p3/2 of Si in SiH3(NsBu2), bonded to 3 H and N, and to 2 Cu of the surface; its sort is unchecked against measurements", "r²SCAN": 100.49, "RPBE": 100.5, "PBEsol": 100.47}, {"member": "SiH3(NSi2H6)", "note": "2p3/2 of Si in SiH3(NSi2H6), bonded to 3 H and N, and to 3 Cu of the surface; its sort is unchecked against measurements", "r²SCAN": 100.83, "RPBE": 100.81, "PBEsol": 100.79}], "agreement": {"margin": 0.1, "all methods": {"on_each_member's_sign": {"agree": 5, "disagree": 0}, "on_each_pair's_order": {"agree": 6, "disagree": 0, "too_close_to_tell": 4}}, "RPBE against r²SCAN": {"on_each_member's_sign": {"agree": 5, "disagree": 0}, "on_each_pair's_order": {"agree": 6, "disagree": 0, "too_close_to_tell": 4}, "mean_difference": 0.002, "mean_absolute_difference_as_percent_of_the_mean_size": 0.0, "mean_absolute_difference_in_changes_between_members_as_percent_of_their_mean_size": 8.3}, "PBEsol against r²SCAN": {"on_each_member's_sign": {"agree": 5, "disagree": 0}, "on_each_pair's_order": {"agree": 6, "disagree": 0, "too_close_to_tell": 4}, "mean_difference": -0.02, "mean_absolute_difference_as_percent_of_the_mean_size": 0.0, "mean_absolute_difference_in_changes_between_members_as_percent_of_their_mean_size": 8.3}}}, {"quantity": "shift of the named atom's line from the free molecule's, in eV", "methods_and_checks": ["Plane-wave PAW DFT in VASP 6.6.1, as the difference of total energies with and without a core hole, corrected on a surface for the hole's periodic images. Each functional takes the same structure, which r²SCAN+rVV10 in our DFT code relaxed, mostly from a learned potential's proposal. Each element's binding energies are tied to one measured line, so the functionals' agreement on their size shows little, and it's their changes between members that test them. The runs have a frozen core, and on our test molecules r²SCAN's 2p shifts of Al, Si, P and S were on average 6 to 7% larger than all-electron PySCF's, by up to 0.6 eV, and some metals' were off by as large a share or more. A small shift whose initial- and final-state parts nearly cancel can be off by a larger one. A member with unlike atoms of an element gives the sort that its note names. Unless the quantity names an element, that atom can be of another element from one member to the next, as the one that binds comes first. Outside metals each face has its own zero, its vacuum level, so a change of binding energy between faces includes that of their potentials, and spectra wouldn't show it as it stands. Members can differ in their site and coverage, and their own records have the known errors."], "members": [{"member": "SiH3(NMe2)", "note": "2p3/2 of Si in SiH3(NMe2), bonded to 3 H and N, and to 2 Cu of the surface; counted from free SiH3(NMe2)'s Si bonded to 3 H and N; its sort is unchecked against measurements", "r²SCAN": -1.27, "RPBE": -1.45, "PBEsol": -1.18}, {"member": "SiH3(NEt2)", "note": "2p3/2 of Si in SiH3(NEt2), bonded to 3 H and N, and to 2 Cu of the surface; counted from free SiH3(NEt2)'s Si bonded to 3 H and N; its sort is unchecked against measurements", "r²SCAN": -1.11, "RPBE": -1.29, "PBEsol": -1.02}, {"member": "SiH3(NiPr2)", "note": "2p3/2 of Si in SiH3(NiPr2), bonded to 3 H and N, and to 2 Cu of the surface; counted from free SiH3(NiPr2)'s Si bonded to 3 H and N; its sort is unchecked against measurements", "r²SCAN": -1.1, "RPBE": -1.27, "PBEsol": -1.02}, {"member": "SiH3(NsBu2)", "note": "2p3/2 of Si in SiH3(NsBu2), bonded to 3 H and N, and to 2 Cu of the surface; counted from free SiH3(NsBu2)'s Si bonded to 3 H and N; its sort is unchecked against measurements", "r²SCAN": -0.99, "RPBE": -1.16, "PBEsol": -0.91}, {"member": "SiH3(NSi2H6)", "note": "2p3/2 of Si in SiH3(NSi2H6), bonded to 3 H and N, and to 3 Cu of the surface; counted from free SiH3(NSi2H6)'s Si bonded to 3 H and N; its sort is unchecked against measurements", "r²SCAN": -1.48, "RPBE": -1.66, "PBEsol": -1.39}], "agreement": {"margin": 0.1, "all methods": {"on_each_member's_sign": {"agree": 5, "disagree": 0}, "on_each_pair's_order": {"agree": 9, "disagree": 0, "too_close_to_tell": 1}}, "RPBE against r²SCAN": {"on_each_member's_sign": {"agree": 5, "disagree": 0}, "on_each_pair's_order": {"agree": 9, "disagree": 0, "too_close_to_tell": 1}, "mean_difference": -0.176, "mean_absolute_difference_as_percent_of_the_mean_size": 14.8, "mean_absolute_difference_in_changes_between_members_as_percent_of_their_mean_size": 2.6}, "PBEsol against r²SCAN": {"on_each_member's_sign": {"agree": 5, "disagree": 0}, "on_each_pair's_order": {"agree": 9, "disagree": 0, "too_close_to_tell": 1}, "mean_difference": 0.086, "mean_absolute_difference_as_percent_of_the_mean_size": 7.2, "mean_absolute_difference_in_changes_between_members_as_percent_of_their_mean_size": 2.6}}}, {"quantity": "N 1s binding energy from the Fermi level, in eV", "methods_and_checks": ["Plane-wave PAW DFT in VASP 6.6.1, as the difference of total energies with and without a core hole, corrected on a surface for the hole's periodic images. Each functional takes the same structure, which r²SCAN+rVV10 in our DFT code relaxed, mostly from a learned potential's proposal. Each element's binding energies are tied to one measured line, so the functionals' agreement on their size shows little, and it's their changes between members that test them. The runs have a frozen core, and on our test molecules r²SCAN's 2p shifts of Al, Si, P and S were on average 6 to 7% larger than all-electron PySCF's, by up to 0.6 eV, and some metals' were off by as large a share or more. A small shift whose initial- and final-state parts nearly cancel can be off by a larger one. A member with unlike atoms of an element gives the sort that its note names. Unless the quantity names an element, that atom can be of another element from one member to the next, as the one that binds comes first. Outside metals each face has its own zero, its vacuum level, so a change of binding energy between faces includes that of their potentials, and spectra wouldn't show it as it stands. Members can differ in their site and coverage, and their own records have the known errors."], "members": [{"member": "SiH3(NMe2)", "note": "1s of N in SiH3(NMe2), bonded to 2 C and Si, and to Cu of the surface; its sort is unchecked against measurements", "r²SCAN": 398.94, "RPBE": 398.98, "PBEsol": 399.07}, {"member": "SiH3(NEt2)", "note": "1s of N in SiH3(NEt2), bonded to 2 C and Si, and to Cu of the surface; its sort is unchecked against measurements", "r²SCAN": 398.72, "RPBE": 398.76, "PBEsol": 398.85}, {"member": "SiH3(NiPr2)", "note": "1s of N in SiH3(NiPr2), bonded to 2 C and Si; its sort is unchecked against measurements", "r²SCAN": 398.08, "RPBE": 398.11, "PBEsol": 398.18}, {"member": "SiH3(NsBu2)", "note": "1s of N in SiH3(NsBu2), bonded to 2 C and Si; its sort is unchecked against measurements", "r²SCAN": 398.13, "RPBE": 398.15, "PBEsol": 398.24}, {"member": "SiH3(NSi2H6)", "note": "1s of N in SiH3(NSi2H6), bonded to 3 Si, and to Cu of the surface; its sort is unchecked against measurements", "r²SCAN": 397.83, "RPBE": 397.82, "PBEsol": 397.94}], "agreement": {"margin": 0.1, "all methods": {"on_each_member's_sign": {"agree": 5, "disagree": 0}, "on_each_pair's_order": {"agree": 9, "disagree": 0, "too_close_to_tell": 1}}, "RPBE against r²SCAN": {"on_each_member's_sign": {"agree": 5, "disagree": 0}, "on_each_pair's_order": {"agree": 9, "disagree": 0, "too_close_to_tell": 1}, "mean_difference": 0.024, "mean_absolute_difference_as_percent_of_the_mean_size": 0.0, "mean_absolute_difference_in_changes_between_members_as_percent_of_their_mean_size": 4.2}, "PBEsol against r²SCAN": {"on_each_member's_sign": {"agree": 5, "disagree": 0}, "on_each_pair's_order": {"agree": 9, "disagree": 0, "too_close_to_tell": 1}, "mean_difference": 0.116, "mean_absolute_difference_as_percent_of_the_mean_size": 0.0, "mean_absolute_difference_in_changes_between_members_as_percent_of_their_mean_size": 2.8}}}, {"quantity": "C 1s binding energy from the Fermi level, in eV", "methods_and_checks": ["Plane-wave PAW DFT in VASP 6.6.1, as the difference of total energies with and without a core hole, corrected on a surface for the hole's periodic images. Each functional takes the same structure, which r²SCAN+rVV10 in our DFT code relaxed, mostly from a learned potential's proposal. Each element's binding energies are tied to one measured line, so the functionals' agreement on their size shows little, and it's their changes between members that test them. The runs have a frozen core, and on our test molecules r²SCAN's 2p shifts of Al, Si, P and S were on average 6 to 7% larger than all-electron PySCF's, by up to 0.6 eV, and some metals' were off by as large a share or more. A small shift whose initial- and final-state parts nearly cancel can be off by a larger one. A member with unlike atoms of an element gives the sort that its note names. Unless the quantity names an element, that atom can be of another element from one member to the next, as the one that binds comes first. Outside metals each face has its own zero, its vacuum level, so a change of binding energy between faces includes that of their potentials, and spectra wouldn't show it as it stands. Members can differ in their site and coverage, and their own records have the known errors."], "members": [{"member": "SiH3(NMe2)", "note": "1s of C in SiH3(NMe2), bonded to 3 H and N; its sort is unchecked against measurements", "r²SCAN": 285.7, "RPBE": 285.69, "PBEsol": 285.6}, {"member": "SiH3(NEt2)", "note": "1s of C in SiH3(NEt2), bonded to 2 H, N and C; its sort is unchecked against measurements", "r²SCAN": 285.69, "RPBE": 285.68, "PBEsol": 285.63}, {"member": "SiH3(NiPr2)", "note": "1s of C in SiH3(NiPr2), bonded to H, N and 2 C; its own record has a doubt; its sort is unchecked against measurements. With a hole in every cell the work function is under 2 eV, so the species probably draws too many electrons.", "r²SCAN": 285.68, "RPBE": 285.68, "PBEsol": 285.66}, {"member": "SiH3(NsBu2)", "note": "1s of C in SiH3(NsBu2), bonded to H, N and 2 C; its own record has a doubt; its sort is unchecked against measurements. With a hole in every cell the work function is under 2 eV, so the species probably draws too many electrons.", "r²SCAN": 285.68, "RPBE": 285.67, "PBEsol": 285.65}], "agreement": {"margin": 0.1, "all methods": {"on_each_member's_sign": {"agree": 4, "disagree": 0}, "on_each_pair's_order": {"agree": 0, "disagree": 0, "too_close_to_tell": 6}}, "RPBE against r²SCAN": {"on_each_member's_sign": {"agree": 4, "disagree": 0}, "on_each_pair's_order": {"agree": 0, "disagree": 0, "too_close_to_tell": 6}, "mean_difference": -0.0075, "mean_absolute_difference_as_percent_of_the_mean_size": 0.0, "mean_absolute_difference_in_changes_between_members_as_percent_of_their_mean_size": null}, "PBEsol against r²SCAN": {"on_each_member's_sign": {"agree": 4, "disagree": 0}, "on_each_pair's_order": {"agree": 0, "disagree": 0, "too_close_to_tell": 6}, "mean_difference": -0.0525, "mean_absolute_difference_as_percent_of_the_mean_size": 0.0, "mean_absolute_difference_in_changes_between_members_as_percent_of_their_mean_size": null}}}, {"quantity": "shift from the substrate's own line, of a surface atom that the species has changed, in eV", "methods_and_checks": ["Plane-wave PAW DFT in VASP 6.6.1, as the difference of total energies with and without a core hole, corrected on a surface for the hole's periodic images. Each functional takes the same structure, which r²SCAN+rVV10 in our DFT code relaxed, mostly from a learned potential's proposal. Each element's binding energies are tied to one measured line, so the functionals' agreement on their size shows little, and it's their changes between members that test them. The runs have a frozen core, and on our test molecules r²SCAN's 2p shifts of Al, Si, P and S were on average 6 to 7% larger than all-electron PySCF's, by up to 0.6 eV, and some metals' were off by as large a share or more. A small shift whose initial- and final-state parts nearly cancel can be off by a larger one. A member with unlike atoms of an element gives the sort that its note names. Unless the quantity names an element, that atom can be of another element from one member to the next, as the one that binds comes first. Outside metals each face has its own zero, its vacuum level, so a change of binding energy between faces includes that of their potentials, and spectra wouldn't show it as it stands. Members can differ in their site and coverage, and their own records have the known errors."], "members": [{"member": "SiH3(NMe2)", "note": "2p3/2 of surface Cu bonded to 9 Cu, and to N of the species; its sort is unchecked against measurements", "r²SCAN": -0.19, "RPBE": -0.19, "PBEsol": -0.19}, {"member": "SiH3(NEt2)", "note": "2p3/2 of surface Cu bonded to 9 Cu, and to N of the species; its sort is unchecked against measurements", "r²SCAN": -0.2, "RPBE": -0.2, "PBEsol": -0.2}, {"member": "SiH3(NiPr2)", "note": "2p3/2 of surface Cu bonded to H and 9 Cu, and to Si of the species; its sort is unchecked against measurements", "r²SCAN": 0.51, "RPBE": 0.5, "PBEsol": 0.51}, {"member": "SiH3(NsBu2)", "note": "2p3/2 of surface Cu bonded to H and 9 Cu, and to Si of the species; its sort is unchecked against measurements", "r²SCAN": 0.51, "RPBE": 0.51, "PBEsol": 0.52}, {"member": "SiH3(NSi2H6)", "note": "2p3/2 of surface Cu bonded to 9 Cu, and to N and 2 Si of the species; its sort is unchecked against measurements", "r²SCAN": 0.02, "RPBE": 0.01, "PBEsol": 0.01}], "agreement": {"margin": 0.1, "all methods": {"on_each_member's_sign": {"agree": 4, "disagree": 0, "too_close_to_tell": 1}, "on_each_pair's_order": {"agree": 8, "disagree": 0, "too_close_to_tell": 2}}, "RPBE against r²SCAN": {"on_each_member's_sign": {"agree": 4, "disagree": 0, "too_close_to_tell": 1}, "on_each_pair's_order": {"agree": 8, "disagree": 0, "too_close_to_tell": 2}, "mean_difference": -0.004, "mean_absolute_difference_as_percent_of_the_mean_size": 1.4, "mean_absolute_difference_in_changes_between_members_as_percent_of_their_mean_size": 1.4}, "PBEsol against r²SCAN": {"on_each_member's_sign": {"agree": 4, "disagree": 0, "too_close_to_tell": 1}, "on_each_pair's_order": {"agree": 8, "disagree": 0, "too_close_to_tell": 2}, "mean_difference": 0.0, "mean_absolute_difference_as_percent_of_the_mean_size": 1.4, "mean_absolute_difference_in_changes_between_members_as_percent_of_their_mean_size": 1.9}}}]}